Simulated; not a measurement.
{"formula": "RbTl(SO4)2", "space_group": "R32", "property": "orbital make-up of the electronic states", "method": {"name": "r²SCAN, with Löwdin's projections of the states", "program": "our DFT code", "known_error": "In our tests on 61 crystals, our DFT code and VASP agreed within 0.05 eV on a centre and 1 point on a share nine times in ten, but another choice of orbitals often changes a share by 10 to 60% of itself, and typically moves a centre by 0.1 eV, or by 0.3 for an early metal's d and 0.7 for a metal's p."}, "notes": ["Our DFT code projects the states on free atoms' orbitals, made orthogonal by Löwdin's method, and our own script averages over energy, so counts and shares are approximate.", "A shell's centre is the mean energy of the middle 80% of its filled states, over all its element's atoms, and its marks are the means around their 10% and 90% points. Its count includes its share of the bonds, so a formally empty shell has one too.", "What a shell has below the lowest energy that is counted, as in the 2s bands of N, O and F, is left out, so its count can be short.", "Energies are from the valence-band top, and states are counted down to −12 eV, or −17 for Rb 4p and Tl 6s. A shell may have gaps between its marks, so its centre is a mean and needn't be a level. Weight in a distant band can pull a mark far out, and the centre too.", "The shares of the highest filled and the lowest empty state are means over any states that are degenerate with them. Those within 0.3 eV can differ, since a flatter band nearby can outweigh that state.", "The rest of the states lies in shells that aren't named, such as most elements' outer s, or in no orbital, as between the atoms. Most metals' empty p shells aren't projected on, so their neighbours' counts and shares take in part of that weight.", "These states are calculated without spin–orbit coupling, which would split Rb 4p and Tl 6p.", "The remaining notes are on the crystal's structure and ground state.", "A real form can lie above another if it is made at high pressure or temperature. DFT can also misrank two forms, as r²SCAN puts rutile above anatase, and hcp Co above bcc.", "The gap in r²SCAN is typically 20 to 30% too narrow, by our tests."], "values": {"filled_shells": {"Rb 4p": {"electrons_per_atom": 6.0, "centre_eV": -7.85, "lower_mark_eV": -8.0, "upper_mark_eV": -7.5}, "Tl 6s": {"electrons_per_atom": 0.7, "centre_eV": -6.55, "lower_mark_eV": -9.5, "upper_mark_eV": -2.3}, "Tl 6p": {"electrons_per_atom": 0.7, "centre_eV": -5.52, "lower_mark_eV": -8.9, "upper_mark_eV": -2.3}, "S 3p": {"electrons_per_atom": 1.2, "centre_eV": -5.91, "lower_mark_eV": -7.9, "upper_mark_eV": -3.7}, "O 2p": {"electrons_per_atom": 4.9, "centre_eV": -2.78, "lower_mark_eV": -7.1, "upper_mark_eV": -0.4}}, "shares_within_0.3_eV_of_the_valence_band_top_percent": {"O 2p": 98, "the rest": 2}, "shares_within_0.3_eV_of_the_conduction_band_bottom_percent": {"Tl 6s": 54, "O 2p": 31, "S 3p": 2, "the rest": 12}, "shares_of_the_highest_filled_state_percent": {"O 2p": 99, "the rest": 1}, "shares_of_the_lowest_empty_state_percent": {"Tl 6s": 49, "O 2p": 28, "the rest": 22}}, "structure": {"cell": {"a": 4.903, "c": 25.857}, "sites": [["Rb", "3a", 0, 0, 0], ["Tl", "3b", 0, 0, 0.5], ["S", "6c", 0, 0, 0.2415], ["O", "6c", 0, 0, 0.2976], ["O", "18f", 0.0052, 0.7159, 0.2219]], "relaxed_in": "r²SCAN", "starting_structure": "a calculated one from the Materials Project"}, "ground_state": {"method": "r²SCAN", "program": "our DFT code", "energy_above_hull_meV_per_atom": 13, "magnetic_order": "none"}, "notes_on_the_results": {"notes": ["The highest energy at which Rb 4p holds most of the states is −7.67 eV, with no empty range between that and the next filled states.", "The remaining notes are on the crystal's structure and ground state.", "The crystal lies 13 meV per atom above another structure of this formula, one from OQMD in space group C2."]}, "run_times": {"this_property": ["Our DFT code, r²SCAN single point with density of states (12 atoms, 6×6×6 k-mesh, 13×13×13 k-mesh for the density of states): 23 s on 16 vCPUs (AMD EPYC)."]}}